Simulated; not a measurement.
{"formula": "ScAu3", "space_group": "Pmmn", "property": "Raman spectrum", "method": {"name": "harmonic modes at Γ, from force constants by perturbation theory in r²SCAN", "program": "The DFT code, with our own scripts for the modes and their symmetries", "known_error": "In our tests on 8 metals, half of 23 measured Raman lines were met within 2.1%, but three were 13 to 15% off."}, "notes": ["The lines' areas aren't calculated.", "The k-points can move a metal's low modes far: in our tests a denser mesh raised one by half in one metal, and made a large imaginary one real in another.", "The values leave out spin–orbit coupling."], "caution": "Some of these results are doubtful; see the notes after them.", "structure": {"origin_choice": 2, "cell": {"a": 4.861, "b": 5.894, "c": 5.01}, "sites": [["Sc", "2a", 0.25, 0.25, 0.1549], ["Au", "2b", 0.25, 0.75, 0.1563], ["Au", "4e", 0.25, 0.5022, 0.6618]], "relaxed_in": "r²SCAN", "starting_structure": "a calculated one from the Materials Cloud three-dimensional crystals database, as copied in the data set Massive Atomic Diversity"}, "values": {"lines_allowed_by_symmetry": 12, "strongest_line_cm-1": null, "strongest_line_percent_of_area": null, "strongest_line_efficiency_1e-9_per_cm_per_sr": null, "total_efficiency_1e-9_per_cm_per_sr": null, "lines": [{"frequency_cm-1": 55, "symmetry": "B3g", "kinetic_energy_and_motion": "Au 97%"}, {"frequency_cm-1": 62, "symmetry": "Ag", "kinetic_energy_and_motion": "Au 98%"}, {"frequency_cm-1": 66, "symmetry": "B2g", "kinetic_energy_and_motion": "Au 97%"}, {"frequency_cm-1": 78, "symmetry": "B3g", "kinetic_energy_and_motion": "Au 97%"}, {"frequency_cm-1": 94, "symmetry": "B3g", "kinetic_energy_and_motion": "Au 97%"}, {"frequency_cm-1": 99, "symmetry": "B1g", "kinetic_energy_and_motion": "Au 100%"}, {"frequency_cm-1": 100, "symmetry": "Ag", "kinetic_energy_and_motion": "Au 97%"}, {"frequency_cm-1": 102, "symmetry": "B2g", "kinetic_energy_and_motion": "Au 89%"}, {"frequency_cm-1": 123, "symmetry": "Ag", "kinetic_energy_and_motion": "Au 94%"}, {"frequency_cm-1": 192, "symmetry": "B3g", "kinetic_energy_and_motion": "Sc 91%"}, {"frequency_cm-1": 205, "symmetry": "B2g", "kinetic_energy_and_motion": "Sc 87%"}, {"frequency_cm-1": 207, "symmetry": "Ag", "kinetic_energy_and_motion": "Sc 89%"}], "optical_modes_by_where_symmetry_allows_them": {"Raman": "4Ag + B1g + 3B2g + 4B3g", "infrared": "3B1u + 3B2u + 2B3u", "neither Raman nor infrared": "Au"}}, "ground_state": {"method": "r²SCAN", "program": "dft", "energy_above_hull_meV_per_atom": 10, "magnetic_order": "none"}, "notes_on_the_results": {"notes": ["In r²SCAN the crystal has no gap, so any laser would be in resonance.", "A separate calculation of its harmonic spectrum, by frozen waves, found no imaginary mode at its own wavevectors.", "The remaining notes are on the crystal's structure and ground state.", "Learned potentials relaxed some other structures of this formula and put them higher, and DFT didn't calculate them, so one may still be lower."]}, "run_times": {"this_property": ["r²SCAN DFPT Γ-point phonons with their ground state (8 atoms, 588 k-points): 9.1 min on 16 vCPUs (AMD EPYC)."]}}